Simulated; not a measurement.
{"formula": "CoRh6Pd", "space_group": "C2/m", "property": "altermagnetism and spin splitting", "method": {"name": "r²SCAN", "program": "dft", "known_error": "Its classing of a given order agreed with a second analysis for all 137 antiferromagnets in our tests, so it is as sure as the calculated order and structure."}, "notes": ["These values belong to the calculated collinear order, which may well not be the real one, and another order would have others.", "The remaining notes are on the crystal's structure and ground state.", "r²SCAN puts the magnetic metals Cr, Fe and Co too low in energy beside many of their compounds, so one that has been made can seem unstable, most of all where that element is among its competing phases.", "r²SCAN can give a metal moments that are too large, or that the real one lacks, and can choose the wrong order."], "caution": "The crystal's structure or ground state is in some doubt; see the notes after the results.", "structure": {"cell": {"a": 8.473, "b": 3.794, "c": 7.575, "beta": 116.56}, "sites": [["Co", "2a", 0, 0, 0], ["Rh", "4i", 0.2465, 0, 0.3672], ["Rh", "4i", 0.2517, 0, 0.8808], ["Rh", "4i", 0.4976, 0, 0.7576], ["Pd", "2c", 0, 0, 0.5]], "relaxed_in": "r²SCAN", "starting_structure": "a calculated one from the Alexandria database"}, "values": {"is_altermagnet": false, "largest_spin_moment_within_a_sphere_μB": 2.27}, "ground_state": {"method": "r²SCAN", "program": "dft", "energy_above_hull_meV_per_atom": 53, "magnetic_order": "antiferromagnetic", "kind_of_order_is_decided_in_this_method": false}, "notes_on_the_results": {"notes": ["In the calculated order, spins are parallel out to 4.64 Å, and opposed in half of the Co–Co pairs at 7.09 Å and in half at 7.58 Å. The real crystal's pattern can be another.", "It isn't an altermagnet, since a translation takes one spin's atoms to the other's, which makes the two spins' bands the same at every k-point. None of the orders that were searched is one.", "The remaining notes are on the crystal's structure and ground state.", "The magnetic order is undecided, since the lowest states are too close to rank with confidence."]}}